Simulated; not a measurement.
{"material": "amorphous SiO₂/largely crystalline HfO₂ with an oxide layer of 50% Ba and 50% V", "family": "dipole layers between amorphous silica and largely crystalline hafnia", "design": {"dopant": "Ba", "codopant": "V", "share": 50}, "added_cations_1e14_per_cm2": {"Ba": 3.63, "V": 3.63}, "method": "Learned potentials made this structure. NEP89 quenched the two films, and PET-MAD relaxed them, and then, with every mass set to 25 u, melted the middle of the stack at 5000 K, held it at 3200 K for 4.5 ps, cooled it to 1400 K in 9 ps and then to 100 K, and relaxed it. r²SCAN at 500 eV (PAW, Γ point, dipole correction) then relaxed it for up to 12 steps, towards 0.12 eV/Å. Atoms tagged 0 stayed where the potentials put them, and those tagged 2 moved as one body. The undoped stacks' and crystalline oxides' values were calculated beforehand in the DFT code, with the same PAW files. A threshold shift is the vacuum step of a blank, which is the same stack with a layer of HfO₂, less this stack's.", "check_against_measurements": "This method missed its check: for six elements, differences between mean shifts were 0.32 V off, where 0.25 was allowed and predicting no change gives 0.44. That supports a large change's direction, and not its size. The other quantities are unchecked. No measured shift was compared for Ba. No measured shift was compared for V.", "limits": "There is no silicon channel, gate metal or fixed charge, and the layer was put at the interface by hand. The potentials have no explicit long-range electrostatics. PET-MAD's energies favour large dipoles more than r²SCAN's do, so it probably exaggerates differences between layers. The slab's free faces can set its gap. The melt's height is fixed by an assumed volume for each oxide, which the added thickness mostly repeats.", "note": "This is one small glass. Its step scatters from glass to glass by 0.6 to 1.2 V, depending on the layer, so only the mean of many is a prediction. A state's shares are as the DFT code divides it among the atoms, and another division would give other shares.", "zero_of_the_shifts": "The blank only adds HfO₂ to HfO₂, which should shift nothing, yet its vacuum step lies 0.26 ± 0.05 V from that of the stack with no layer, for an unknown cause. So the zero of these shifts is unsure by about that much, and those from the blank were mostly more negative than the measured ones.", "threshold_shift_of_all_cells_V": {"mean": -0.621, "standard_error": 0.083, "cells": 127, "mean_from_the_stack_with_no_layer": -0.362}, "r2SCAN": {"vacuum_step_hafnia_less_silica_eV": -2.32, "slab_gap_eV": 1.017, "highest_filled_state_shares": {"O": 0.94, "Si": 0.05, "Hf": 0.0, "Ba": 0.01, "V": 0.0}, "lowest_empty_state_shares": {"O": 0.27, "Si": 0.0, "Hf": 0.04, "Ba": 0.0, "V": 0.69}, "threshold_shift_V": 1.218, "largest_force_left_eV_per_angstrom": 0.048, "dopants": {"Ba": {"effective_coordination_number": 5.33, "oxygen_bond_angstrom": 2.712, "share_of_its_oxygens_on_Si": 0.7, "share_of_its_oxygens_on_Hf": 0.3}, "V": {"effective_coordination_number": 3.92, "oxygen_bond_angstrom": 1.724, "share_of_its_oxygens_on_Si": 0.27, "share_of_its_oxygens_on_Hf": 0.53}}, "Si_O_Si_bridges": 41, "oxygens_on_one_Si": 14, "O_O_bonds": 0}, "structure_from_the_learned_potentials": {"cell_angstrom": [10.5, 10.5, 30.0], "elements": "O Si O Si O O Si Si O Si O Si O O O O Si O O O O Si Si O O O Si O O O O O Si O O O O Si O O O O Si O O Si Si Si O O O Si O O Si O O O O O O Si Si O O O O O Si Si Si Si O O O O O Hf O Hf O Hf O O O O Hf O O O Hf O O O Hf Hf O O O O O Hf O O O Hf O O O O O Hf Hf Hf Hf Hf Hf O O Hf O O O O Hf Hf O Hf O O Hf O Hf O O O O Hf Hf Hf O O O O O Ba O O O V Ba O V O O O Ba O O Ba O V V O O O", "tags": "1100011110000011101010000110011010101000100101000000110010011111111111001212111211112212122112111112212212221221121221222122121222221111221212111111111111111111111111", "positions_angstrom": [[0.696, 0.722, 12.168], [8.0, 2.905, 11.234], [5.775, 4.204, 5.628], [0.482, 7.724, 6.271], [7.397, 4.171, 7.638], [2.728, 4.275, 10.159], [7.013, 0.044, 11.556], [4.666, 0.948, 13.459], [7.558, 4.092, 12.165], [7.151, 4.893, 6.191], [1.87, 5.605, 8.506], [2.647, 4.184, 8.517], [4.549, 8.046, 6.529], [10.038, 4.964, 7.502], [7.261, 2.792, 9.753], [5.6, 6.098, 11.165], [5.832, 7.084, 9.989], [0.224, 9.252, 5.727], [6.903, 10.274, 9.951], [6.677, 8.81, 7.642], [7.777, 1.424, 11.878], [1.114, 0.074, 6.179], [10.056, 5.0, 5.871], [2.691, 8.866, 8.432], [0.391, 0.531, 7.547], [1.74, 5.338, 12.32], [2.108, 4.689, 15.962], [0.072, 7.45, 7.846], [1.223, 1.496, 5.398], [0.212, 5.789, 10.156], [1.739, 1.817, 10.388], [8.544, 4.627, 5.367], [3.166, 8.48, 9.962], [0.797, 4.043, 5.391], [1.547, 6.134, 16.67], [3.434, 2.932, 5.682], [7.383, 7.717, 9.877], [5.918, 7.465, 7.16], [4.088, 4.281, 7.781], [10.306, 6.548, 5.389], [8.646, 9.524, 17.073], [8.363, 1.619, 7.732], [0.286, 5.98, 8.527], [9.728, 3.018, 11.275], [2.669, 10.062, 6.232], [8.94, 8.742, 13.193], [9.507, 0.617, 8.355], [7.537, 9.067, 8.987], [5.611, 6.534, 8.452], [2.092, 7.518, 6.219], [8.942, 9.605, 8.459], [4.738, 3.371, 6.585], [7.92, 9.326, 12.108], [9.797, 0.972, 9.875], [7.131, 2.637, 8.122], [1.788, 3.089, 7.644], [8.163, 7.695, 14.23], [5.706, 2.26, 7.355], [6.842, 6.506, 6.223], [4.151, 10.424, 14.689], [2.659, 9.746, 10.888], [0.172, 1.744, 10.948], [5.025, 9.596, 15.805], [0.874, 4.058, 15.162], [10.378, 8.06, 15.836], [4.773, 8.378, 10.057], [5.612, 0.138, 12.394], [2.52, 7.114, 10.508], [2.242, 0.68, 11.462], [1.866, 5.623, 10.775], [1.808, 2.898, 6.007], [3.081, 8.616, 6.867], [0.707, 2.356, 18.746], [1.974, 8.991, 24.629], [9.158, 2.619, 20.59], [5.474, 8.989, 24.625], [7.175, 8.224, 19.037], [0.123, 6.521, 20.445], [5.157, 2.28, 14.149], [3.725, 2.592, 24.191], [2.2, 3.605, 17.181], [3.517, 1.347, 20.543], [7.504, 5.658, 18.679], [3.463, 10.199, 19.228], [3.727, 4.061, 22.8], [7.226, 4.06, 22.81], [3.495, 6.94, 17.118], [1.983, 6.548, 24.574], [1.905, 7.934, 20.18], [0.224, 4.064, 22.813], [7.224, 2.587, 24.196], [0.394, 10.137, 19.048], [5.447, 0.486, 20.822], [8.974, 6.547, 24.581], [3.924, 6.667, 20.428], [0.305, 1.379, 20.474], [3.339, 5.567, 18.731], [2.151, 8.531, 17.605], [1.891, 0.104, 21.008], [1.978, 3.74, 24.621], [7.228, 1.335, 22.61], [5.553, 9.456, 19.203], [3.733, 6.589, 22.615], [0.217, 1.338, 22.615], [10.124, 7.557, 18.497], [5.477, 5.178, 23.098], [0.222, 9.31, 22.816], [7.227, 6.588, 22.619], [6.551, 9.755, 15.221], [3.723, 9.309, 22.809], [8.972, 3.738, 24.629], [0.283, 2.679, 16.746], [2.115, 3.945, 19.318], [3.726, 7.84, 24.202], [8.737, 3.992, 19.173], [0.224, 7.843, 24.209], [8.974, 5.179, 23.105], [1.915, 2.66, 20.922], [5.476, 1.295, 24.561], [7.225, 7.84, 24.205], [3.723, 1.334, 22.61], [9.041, 0.124, 20.885], [7.227, 9.307, 22.811], [5.476, 6.545, 24.575], [8.881, 9.314, 19.18], [0.223, 2.591, 24.199], [6.93, 3.026, 19.385], [5.475, 10.423, 23.092], [0.226, 6.59, 22.624], [8.972, 8.99, 24.633], [1.973, 10.426, 23.098], [5.472, 3.737, 24.622], [7.166, 6.827, 20.518], [7.29, 0.192, 19.027], [3.569, 5.288, 15.66], [8.876, 5.399, 20.926], [1.973, 1.299, 24.566], [8.973, 10.427, 23.099], [7.37, 1.506, 20.509], [1.978, 5.18, 23.099], [2.022, 5.462, 20.942], [8.971, 1.296, 24.572], [8.95, 3.225, 17.365], [5.508, 5.523, 20.904], [4.39, 8.112, 15.792], [5.102, 4.74, 13.054], [5.121, 10.242, 17.277], [0.198, 4.989, 19.089], [3.249, 1.154, 12.62], [10.456, 6.898, 16.932], [5.394, 2.612, 17.007], [10.345, 8.181, 12.804], [1.942, 9.301, 19.125], [9.061, 9.939, 14.406], [4.518, 7.718, 18.632], [3.818, 2.722, 19.2], [9.814, 5.464, 12.921], [9.229, 5.781, 16.407], [7.106, 7.472, 16.527], [1.336, 9.858, 14.454], [6.46, 4.904, 16.138], [8.088, 9.033, 15.558], [7.489, 5.921, 16.9], [0.499, 1.018, 16.001], [9.055, 7.905, 20.685], [5.441, 8.115, 20.857]]}, "structure_after_r2SCAN": {"cell_angstrom": [10.5, 10.5, 30.0], "elements": "O Si O Si O O Si Si O Si O Si O O O O Si O O O O Si Si O O O Si O O O O O Si O O O O Si O O O O Si O O Si Si Si O O O Si O O Si O O O O O O Si Si O O O O O Si Si Si Si O O O O O Hf O Hf O Hf O O O O Hf O O O Hf O O O Hf Hf O O O O O Hf O O O Hf O O O O O Hf Hf Hf Hf Hf Hf O O Hf O O O O Hf Hf O Hf O O Hf O Hf O O O O Hf Hf Hf O O O O O Ba O O O V Ba O V O O O Ba O O Ba O V V O O O", "tags": "1100011110000011101010000110011010101000100101000000110010011111111111001212111211112212122112111112212212221221121221222122121222221111221212111111111111111111111111", "positions_angstrom": [[0.629, 0.633, 12.151], [7.904, 2.816, 11.252], [5.775, 4.204, 5.628], [0.482, 7.724, 6.271], [7.397, 4.171, 7.638], [2.734, 4.28, 10.166], [6.889, -0.017, 11.47], [4.552, 0.742, 13.369], [7.425, 3.979, 12.188], [7.151, 4.893, 6.191], [1.87, 5.605, 8.506], [2.647, 4.184, 8.517], [4.549, 8.046, 6.529], [10.038, 4.964, 7.502], [7.215, 2.761, 9.756], [5.587, 6.078, 11.159], [5.818, 7.075, 9.991], [0.224, 9.252, 5.727], [6.846, 10.294, 9.862], [6.677, 8.81, 7.642], [7.666, 1.332, 11.877], [1.114, 0.074, 6.179], [10.056, 5.0, 5.871], [2.691, 8.866, 8.432], [0.391, 0.531, 7.547], [1.735, 5.325, 12.329], [1.923, 4.106, 15.608], [0.072, 7.45, 7.846], [1.223, 1.496, 5.398], [0.202, 5.743, 10.152], [1.652, 1.845, 10.419], [8.544, 4.627, 5.367], [3.145, 8.474, 9.957], [0.797, 4.043, 5.391], [1.333, 5.557, 16.281], [3.434, 2.932, 5.682], [7.367, 7.717, 9.87], [5.918, 7.465, 7.16], [4.088, 4.281, 7.781], [10.306, 6.548, 5.389], [8.434, 8.96, 16.809], [8.363, 1.619, 7.732], [0.286, 5.98, 8.527], [9.63, 2.944, 11.34], [2.669, 10.062, 6.232], [8.77, 8.467, 12.923], [9.507, 0.617, 8.355], [7.537, 9.067, 8.987], [5.611, 6.534, 8.452], [2.092, 7.518, 6.219], [8.942, 9.605, 8.459], [4.738, 3.371, 6.585], [7.726, 9.22, 12.0], [9.744, 0.954, 9.883], [7.131, 2.637, 8.122], [1.788, 3.089, 7.644], [8.04, 7.307, 13.869], [5.706, 2.26, 7.355], [6.842, 6.506, 6.223], [3.988, 10.089, 14.453], [2.613, 9.741, 10.883], [0.095, 1.7, 10.98], [4.802, 9.106, 15.487], [0.722, 3.456, 14.776], [10.21, 7.525, 15.519], [4.747, 8.36, 10.079], [5.451, 0.03, 12.22], [2.473, 7.127, 10.53], [2.167, 0.672, 11.442], [1.841, 5.623, 10.78], [1.808, 2.898, 6.007], [3.081, 8.616, 6.867], [0.465, 1.794, 18.402], [1.735, 8.377, 24.284], [8.937, 2.005, 20.234], [5.235, 8.375, 24.28], [6.956, 7.621, 18.722], [-0.104, 5.912, 20.105], [5.125, 1.977, 14.155], [3.486, 1.977, 23.846], [1.976, 3.044, 16.847], [3.286, 0.742, 20.198], [7.322, 5.07, 18.316], [3.226, 9.587, 18.89], [3.488, 3.447, 22.456], [6.988, 3.446, 22.464], [3.281, 6.381, 16.751], [1.744, 5.934, 24.229], [1.67, 7.334, 19.885], [-0.015, 3.45, 22.468], [6.985, 1.973, 23.851], [0.166, 9.552, 18.719], [5.213, -0.114, 20.483], [8.735, 5.933, 24.236], [3.695, 6.062, 20.073], [0.081, 0.789, 20.122], [3.077, 5.006, 18.382], [1.894, 7.899, 17.317], [1.659, -0.514, 20.662], [1.739, 3.125, 24.276], [6.99, 0.72, 22.265], [5.336, 8.853, 18.87], [3.494, 5.975, 22.27], [-0.022, 0.724, 22.27], [9.902, 6.975, 18.183], [5.238, 4.564, 22.752], [-0.017, 8.695, 22.471], [6.988, 5.973, 22.274], [6.329, 9.218, 14.902], [3.484, 8.695, 22.464], [8.734, 3.124, 24.284], [0.095, 2.086, 16.365], [1.893, 3.345, 18.97], [3.487, 7.226, 23.857], [8.539, 3.376, 18.807], [-0.015, 7.228, 23.864], [8.736, 4.565, 22.76], [1.676, 2.049, 20.582], [5.237, 0.681, 24.216], [6.986, 7.225, 23.86], [3.484, 0.72, 22.265], [8.811, -0.481, 20.564], [6.988, 8.692, 22.466], [5.237, 5.931, 24.23], [8.654, 8.708, 18.889], [-0.016, 1.977, 23.854], [6.716, 2.452, 19.08], [5.236, 9.809, 22.747], [-0.012, 5.976, 22.279], [8.734, 8.376, 24.288], [1.734, 9.812, 22.753], [5.233, 3.123, 24.277], [6.94, 6.2, 20.17], [7.068, -0.402, 18.709], [3.389, 4.727, 15.355], [8.646, 4.779, 20.584], [1.734, 0.685, 24.221], [8.734, 9.812, 22.754], [7.144, 0.911, 20.176], [1.739, 4.566, 22.754], [1.79, 4.844, 20.602], [8.732, 0.682, 24.227], [8.732, 2.614, 17.007], [5.268, 4.907, 20.55], [4.073, 7.662, 15.424], [4.875, 4.475, 12.806], [4.933, 9.666, 16.989], [-0.027, 4.419, 18.731], [3.177, 1.179, 12.575], [10.274, 6.351, 16.609], [5.304, 2.086, 16.741], [10.173, 7.978, 12.442], [1.702, 8.699, 18.823], [8.907, 9.521, 14.256], [4.328, 7.105, 18.268], [3.59, 2.133, 18.878], [9.714, 5.251, 12.85], [9.059, 5.234, 16.037], [6.934, 6.936, 16.151], [1.264, 9.266, 14.104], [6.285, 4.392, 15.778], [7.882, 8.544, 15.28], [7.322, 5.384, 16.542], [0.436, 0.407, 15.727], [8.824, 7.286, 20.375], [5.197, 7.502, 20.518]]}, "run_times": ["melt and quench of 2 cells with the learned potential PET-MAD, 64 runs (166 atoms): 2,913 to 5,235 s each on 4 vCPUs (AMD EPYC, Intel Xeon).", "r²SCAN relaxation, 128 runs (166 atoms): 122 to 1,188 s each on 16 vCPUs (AMD EPYC, Intel Xeon).", "HSE06 single point, 4 runs (166 atoms): 581 to 1,053 s each on 16 vCPUs (AMD EPYC)."]}